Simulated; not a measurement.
{"formula": "Zn3Sn", "space_group": "P-1", "property": "electric field gradients and quadrupole couplings", "method": {"name": "r²SCAN", "program": "dft", "known_error": "In our tests on 74 crystals, 83 quadrupole couplings of various elements lay typically 10% from the measured ones, and within 25% four times in five, though small ones can be far off."}, "notes": ["The gradients are for atoms at rest. Vzz is the tensor's principal value of largest size. A coupling is the size of eQVzz/h, for the isotope's tabulated quadrupole moment Q (Stone, IAEA, INDC(NDS)-0833, 2021). A site's number counts its element's sites in the structure's order.", "Spin–orbit coupling is left out, which can move the gradients at and beside Sn. In our tests it moved some heavy elements' by next to nothing, and Bi's in Bi₂Se₃ by over half.", "The remaining notes are on the crystal's structure and ground state.", "r²SCAN puts grey tin, the reference for Sn, about 0.1 eV per atom too far below white tin, the metal (against the real difference in Mehl et al., arXiv:2010.07168). So a metal's formation energy can be about 0.1 eV too high for each Sn atom, as our fit to measured intermetallics also finds, with a wide scatter. That changes its energy above the hull only where elemental Sn is a competing phase."], "caution": "Some of these results are doubtful; see the notes after them.", "values": {"sites": {"Zn1": {"Vzz_1e21_V_per_m2": 5.1, "asymmetry": 0.48, "Vzz_axis": "at 80° to its shortest bond (to Zn)", "isotope": "67Zn", "quadrupole_coupling_size_MHz": 15.1, "highest_NQR_line_MHz": 4.34}, "Zn2": {"Vzz_1e21_V_per_m2": 3.31, "asymmetry": 0.84, "Vzz_axis": "at 50° to its shortest bond (to Zn)", "isotope": "67Zn", "quadrupole_coupling_size_MHz": 9.76, "highest_NQR_line_MHz": 2.65}, "Zn3": {"Vzz_1e21_V_per_m2": 3.7, "asymmetry": 0.12, "Vzz_axis": "at 88° to its shortest bond (to Zn)", "isotope": "67Zn", "quadrupole_coupling_size_MHz": 10.9, "highest_NQR_line_MHz": 3.26}, "Sn": {"Vzz_1e21_V_per_m2": 4.86, "asymmetry": 0.14}}}, "structure": {"cell": {"a": 4.467, "b": 5.061, "c": 7.079, "alpha": 92.93, "beta": 104.86, "gamma": 91.79}, "sites": [["Zn", "2i", 0.1333, 0.1424, 0.1653], ["Zn", "2i", 0.3728, 0.1426, 0.8582], ["Zn", "2i", 0.3333, 0.6316, 0.7665], ["Sn", "2i", 0.2224, 0.6675, 0.3566]], "relaxed_in": "r²SCAN", "starting_structure": "a calculated one from the Alexandria database"}, "ground_state": {"method": "r²SCAN", "program": "dft", "energy_above_hull_meV_per_atom": 78, "magnetic_order": "none"}, "notes_on_the_results": {"notes": ["At Sn, a coarser mesh of k-points may change the gradient by up to a quarter, or by 0.04 × 10²¹ V/m² where it is small.", "Where the asymmetry is near 1, Vzz's sign and axis say little.", "The remaining notes are on the crystal's structure and ground state.", "The crystal's relaxation moved far from the starting structure."]}, "run_times": {"this_property": ["r²SCAN single point with electric field gradients, 2 runs (8 atoms): 27 s (1,260 k-points) and 51 s (2,592 k-points) on 16 vCPUs (AMD EPYC)."]}}